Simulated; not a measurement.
{"formula": "TaFeIrZn", "space_group": "F-43m", "property": "Bader charges", "method": {"name": "r²SCAN, with Bader's analysis of the density", "program": "our DFT code", "known_error": "In our tests on over 100 crystals, our DFT code's and VASP's mean charges of an element differed by 0.01 e in the median, and by about 0.3 e at most, in perchlorates, where our DFT code's match a calculation with all the electrons."}, "notes": ["A Bader charge is not an oxidation state: in a salt it's usually smaller, and in an alloy it also counts how the atoms share the space.", "Our own script averages the atoms' charges, and gives any maximum of the density on a bond between two like atoms of a non-metal or metalloid to those atoms.", "Electrons between the atoms, as in an electride, count as an atom's unless the density has a maximum there.", "The values leave out spin–orbit coupling.", "The remaining notes are on the crystal's structure and ground state.", "r²SCAN puts the magnetic metals Cr, Fe and Co too low in energy beside many of their compounds, so one that has been made can seem unstable, most of all where that element is among its competing phases.", "r²SCAN can give a metal moments that are too large, or that the real one lacks, and can choose the wrong order."], "caution": "The crystal's structure or ground state is in some doubt; see the notes after the results.", "structure": {"cell": {"a": 6.109}, "sites": [["Ta", "4a", 0, 0, 0], ["Fe", "4c", 0.25, 0.25, 0.25], ["Ir", "4d", 0.75, 0.75, 0.75], ["Zn", "4b", 0.5, 0.5, 0.5]], "relaxed_in": "r²SCAN", "starting_structure": "a calculated one from the Open Quantum Materials Database"}, "values": {"mean_charges_e": {"Ta": 1.31, "Fe": 0.01, "Ir": -1.59, "Zn": 0.26}, "mean_basin_volumes_Å3": {"Ta": 13.1, "Fe": 12.2, "Ir": 20.4, "Zn": 11.2}}, "ground_state": {"method": "r²SCAN", "program": "our DFT code", "energy_above_hull_meV_per_atom": 61, "magnetic_order": "antiferromagnetic"}, "notes_on_the_results": {"notes": ["The remaining notes are on the crystal's structure and ground state.", "In its magnetic order, a distortion strains the crystal by up to 1.4%, which is averaged out in the structure that is given."]}, "run_times": {"this_property": ["Our DFT code, r²SCAN single point with Bader charges (8 atoms, 768 k-points, spin-polarised): 2.5 min on 4 vCPUs (AMD EPYC)."]}}